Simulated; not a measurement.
{"formula": "Pt6ZnGa8", "space_group": "R-3", "property": "electric field gradients and quadrupole couplings", "method": {"name": "r²SCAN", "program": "dft", "known_error": "These runs use's own PAW data, which differ from the ground state's."}, "notes": ["The gradients are for atoms at rest. Vzz is the tensor's principal value of largest size. A coupling is the size of eQVzz/h, for the isotope's tabulated quadrupole moment Q (Stone, IAEA, INDC(NDS)-0833, 2021). A site's number counts its element's sites in the structure's order.", "Spin–orbit coupling is left out, which can move the gradients at and beside Pt. In our tests it moved some heavy elements' by next to nothing, and Bi's in Bi₂Se₃ by over half.", "We haven't compared a gradient at Pt with measurement, so the known error doesn't cover it."], "caution": "Some of these results are doubtful; see the notes after them.", "structure": {"cell": {"a": 7.347, "c": 15.663}, "sites": [["Pt", "18f", 0.0008, 0.3373, 0.9441], ["Zn", "3a", 0, 0, 0], ["Ga", "6c", 0, 0, 0.3331], ["Ga", "18f", 0.0024, 0.3262, 0.1179]], "relaxed_in": "r²SCAN", "starting_structure": "a calculated one from the Alexandria database"}, "values": {"sites": {"Pt": {"Vzz_1e21_V_per_m2": -3.8, "asymmetry": 0.65, "Vzz_axis": "at 15° to its shortest bond (to Ga)"}, "Zn": {"Vzz_1e21_V_per_m2": 7.56, "asymmetry": 0.0, "isotope": "67Zn", "quadrupole_coupling_size_MHz": 22.3, "highest_NQR_line_MHz": 6.69}, "Ga1": {"Vzz_1e21_V_per_m2": 12.0, "asymmetry": 0.0, "isotope": "69Ga", "quadrupole_coupling_size_MHz": 49.6, "highest_NQR_line_MHz": 24.8}, "Ga2": {"Vzz_1e21_V_per_m2": -7.47, "asymmetry": 0.25, "isotope": "69Ga", "quadrupole_coupling_size_MHz": 30.9, "highest_NQR_line_MHz": 15.6}}}, "ground_state": {"method": "r²SCAN", "program": "dft", "energy_above_hull_meV_per_atom": 7, "magnetic_order": "none"}, "notes_on_the_results": {"notes": ["By Löwdin's projections in the DFT code, Pt's d orbitals hold 9.05 electrons, and dxy + dx²−y² − (dxz + dyz)/2 − dz² is +0.04, with z along the axis of Vzz. These counts move charge from anions to cations, so they compare only between sites with like neighbours, and to about 0.03 electron. A positive imbalance makes Vzz more positive, but uneven p orbitals, which aren't counted, often outweigh it.", "The gradient at Pt is what is left of large parts that cancel.", "At Zn, Ga1 and Ga2, a coarser mesh of k-points may change the gradient by up to a quarter, or by 0.04 × 10²¹ V/m² where it is small."]}, "run_times": {"this_property": ["r²SCAN single point with electric field gradients (15 atoms, 784 k-points): 43 s on 4 vCPUs (Intel Xeon).", "r²SCAN single point with electric field gradients on a coarser k-mesh as a check (15 atoms, 448 k-points): 55 s on 4 vCPUs (Intel Xeon).", "r²SCAN single point (15 atoms, 448 k-points): 19 s on 16 vCPUs (AMD EPYC).", "Together these used 12 vCPU-minutes."]}}